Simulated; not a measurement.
{"formula": "Tm2Si2O7", "space_group": "C2/m", "property": "refractive index and optical absorption", "method": {"name": "r²SCAN by independent particles, moved to HSE06's gap, without excitons, local fields, phonons or spin–orbit coupling", "program": "our DFT code"}, "notes": ["The 4f electrons of Tm are held in the core, so every transition from or to them is missing, and the real crystal can absorb light below these onsets.", "The onsets share the error of HSE06's gap. In our tests on 19 crystals other than halides to which it gave over 6 eV, HSE06 missed the measured gap, mostly an edge of absorption, by 0.65 eV on average, and was usually too narrow.", "The remaining notes are on the crystal's structure and ground state.", "Tm is calculated as trivalent, with its 4f electrons held in the core, so their moment and levels are left out. Its PAW file is pslibrary's, regenerated with an added f projector that was set by agreement with VASP.", "The gap in r²SCAN is usually too narrow, but the 4f levels that are left out, above all Pr's and Tb's, can really lie inside a wide gap, and make the real one narrower still."], "structure": {"cell": {"a": 6.773, "b": 8.844, "c": 4.718, "beta": 102.02}, "sites": [["Tm", "4g", 0, 0.3073, 0], ["Si", "4i", 0.2201, 0, 0.4117], ["O", "2c", 0, 0, 0.5], ["O", "4i", 0.384, 0, 0.7162], ["O", "8j", 0.2366, 0.1513, 0.2199]], "relaxed_in": "r²SCAN", "starting_structure": "a measured one from the Crystallography Open Database"}, "values": {"refractive_index_at_long_wavelengths": 1.7, "electronic_permittivity": 2.9, "refractive_index_at_589_nm": 1.72, "refractive_index_at_589_nm_by_polarisation": {"at 3° from c": 1.69, "along b": 1.73, "nearly perpendicular to the bc plane": 1.74}, "birefringence_at_long_wavelengths": 0.048, "birefringence_at_589_nm": 0.05, "abbe_number": 69, "onset_of_direct_absorption_at_1_per_μm_eV": 7.38, "onset_above_band_gap_eV": 0.74, "onset_of_direct_absorption_at_10_per_μm_eV": 8.03, "direct_absorption_at_589_nm_per_μm": 0, "efficiency_of_an_ideal_solar_cell_0.5_μm_thick_by_direct_absorption_percent": 0.0}, "ground_state": {"method": "r²SCAN", "program": "our DFT code", "energy_above_hull_meV_per_atom": 0, "magnetic_order_without_4f_moments": "none"}, "notes_on_the_results": {"notes": ["Every transition is moved up by 1.15 eV, which makes the least direct gap 6.63 eV, as in HSE06. That is also its band gap.", "The transition across r²SCAN's least direct gap, at Γ, is weak: its Kane energy 2|p|²/m is 0.53 eV, as a mean over polarisations. The first transition at that point whose mean Kane energy is 1 eV or more lies 1.01 eV higher.", "Direct absorption that is under 1 per μm, but can still matter in a thick piece, begins at the least direct gap of 6.63 eV.", "Some polarisation reaches 1 per μm at 6.73 eV, and at 7.70 eV all of them do, a spread of 0.97 eV. The first polarisation lies at 32° from a and the last nearly perpendicular to the ab plane, 61° apart.", "Up to 14 eV, the mean ε₂, smoothed, has a peak of 4.1 at 12.1 eV."], "on_the_method": {"known_error": "We have no test with 4f electrons held in the core, and in our tests on 54 other crystals with direct gaps over 1.2 eV, it missed the refractive index measured below the gap by 3% on average."}}, "run_times": {"this_property": ["Our DFT code, HSE06 single point with band energies (11 atoms, 36 k-points, bands at 4 k-points): 37 s on 16 vCPUs (AMD EPYC).", "Our DFT code, r²SCAN single point with independent-particle optics, 2 runs (11 atoms, 128 k-points): 9 s (1 k-point for the optics, 31 empty bands) and 2.0 min (42 empty bands) on 4 vCPUs (AMD EPYC).", "Together these used 18 vCPU-minutes."]}}